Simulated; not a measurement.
{"formula": "TaSe5", "space_group": "Cmcm", "property": "band gap", "method": {"name": "HSE06, without phonons or spin–orbit coupling, but for the values that name the coupling", "program": "dft", "known_error": "In our tests HSE06 closed several narrow gaps, of up to 0.3 eV, and an optical one of 0.75 eV. A zero can also be false where the real crystal has a lower symmetry."}, "notes": ["The calculation keeps the crystal's symmetry, so it could miss a gap that needs orbitals or charges to order, or atoms to pair."], "values": {"band_gap_eV": 0.0, "band_gap_with_spin_orbit_eV": 0.0}, "structure": {"cell": {"a": 3.525, "b": 13.476, "c": 12.545}, "sites": [["Ta", "4c", 0, 0.2001, 0.25], ["Se", "4c", 0, 0.8427, 0.25], ["Se", "8f", 0, 0.2918, 0.063], ["Se", "8f", 0, 0.4215, 0.657]], "relaxed_in": "r²SCAN+rVV10", "starting_structure": "a calculated one from the Alexandria database"}, "ground_state": {"method": "r²SCAN+rVV10", "program": "dft", "energy_above_hull_meV_per_atom": 74, "band_gap_eV": 0.0, "band_gap_with_spin_orbit_eV": 0.0, "magnetic_order": "none"}, "notes_on_the_results": {"notes": ["When HSE06 is made self-consistent with spin–orbit coupling, there is still no gap."]}, "run_times": {"this_property": ["HSE06 single point with band energies (12 atoms, 80 k-points, bands at 8 k-points): 5.5 min on 16 vCPUs (Intel Xeon).", "HSE06 single point (12 atoms, 80 k-points): 2.5 min on 16 vCPUs (Intel Xeon).", "r²SCAN+SOC single point with band energies (12 atoms, 96 k-points, with a search for the band edges over many further k-points): 2.3 min on 16 vCPUs (AMD EPYC).", "HSE06+SOC single point with band energies (12 atoms, 80 k-points, bands at 2 k-points): 1.8 h on 16 vCPUs (AMD EPYC).", "r²SCAN single point (12 atoms, 40 k-points): 7 s on 4 vCPUs (AMD EPYC 9R45).", "r²SCAN single point (12 atoms, 324 k-points): 14 s on 16 vCPUs (AMD EPYC).", "r²SCAN single point with band energies (12 atoms, 180 k-points, bands at 153 k-points): 20 s on 16 vCPUs (AMD EPYC).", "Together these used 32 vCPU-hours."]}}